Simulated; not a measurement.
{"formula": "Th3N4", "space_group": "R-3m", "property": "relaxed structure and ground state", "method": {"name": "r²SCAN0", "program": "dft", "in_general": "The crystal is relaxed with density functional theory in a plane-wave PAW code, using r²SCAN0, a hybrid of r²SCAN with a quarter of exact exchange, with spin. DFT starts from a learned potential's guess (PET-MAD or PET-OMat) where that lies near the starting structure, and from the starting structure too where the guess goes far. A few collinear magnetic orders are tried wherever a moment survives, and the relaxation keeps the starting symmetry unless such an order lowers it. All this is at 0 K, for perfectly ordered crystals, without zero-point energy, spin–orbit coupling, a Hubbard U or long-range dispersion forces. Here r²SCAN relaxes each crystal first and searches its magnetic orders. r²SCAN0 then relaxes it again on a coarser k-mesh, and its energy is corrected to the usual mesh by the change that r²SCAN shows between the two. In HSE06, where we tested it, that leaves an error of about 2 meV per atom in an insulator, and up to 20 in a metal. Where both functionals give a crystal no moments and a gap of over 0.15 eV, and r²SCAN shows that the coarser mesh displaces its structure, that is corrected in the same way.", "caveats": ["Here k is in the reciprocal axes of the conventional cell. r²SCAN0 is meant for wide gaps. In our tests, those that it put under 5 eV were 0.8 eV too wide on average."]}, "notes": ["Thorium has no stable isotope, so this crystal is radioactive."], "values": {"volume_Å3_per_atom": 16.85, "density_g_per_cm3": 10.59, "formation_energy_eV_per_atom": -1.91, "band_gap_eV": 3.36, "least_direct_gap_eV": 3.77, "magnetic_order": "none"}, "structure": {"cell": {"a": 3.858, "c": 27.456}, "sites": [["Th", "3a", 0, 0, 0], ["Th", "6c", 0, 0, 0.2216], ["N", "6c", 0, 0, 0.1325], ["N", "6c", 0, 0, 0.377]], "relaxed_in": "r²SCAN0", "starting_structure": "a measured one from the Crystallography Open Database", "before_relaxation": {"space_group": "R-3m", "cell": {"a": 3.875, "c": 27.39}, "sites": [["Th", "3a", 0, 0, 0], ["Th", "6c", 0, 0, 0.2221], ["N", "6c", 0, 0, 0.132], ["N", "6c", 0, 0, 0.3766]]}}, "measured": ["Measured at an unlisted temperature: a = 3.875 Å and c = 27.390 Å (Bowman and Arnold, Acta Crystallographica B 27, 243, 1971; COD 2107066). The relaxed volume is 0.6% smaller. In the measured cell, the relaxed fractional coordinates put every atom within 0.02 Å of its measured place."], "notes_on_the_results": {"notes": ["Relaxed Th₃N₄: space group R-3m, 7 atoms in the primitive cell, 16.85 Å³ per atom, 10.59 g/cm³", "Neighbours: Th1 has 6 N at 2.53 Å and 12 Th (6 at 3.79 and 6 at 3.86 Å) [ThN₆ octahedron, angles 81 to 99°]. Th2 has 7 N (3 at 2.30, 1 at 2.45 and 3 at 2.91 Å) and 12 Th (3 at 3.75, 3 at 3.79 and 6 at 3.86 Å). N1 has 4 Th (3 at 2.30 and 1 at 2.45 Å). N2 has 6 Th (3 at 2.53 and 3 at 2.91 Å).", "Formation energy: −1.910 eV per atom, from fcc Th (space group Fm-3m) and N₂ molecules.", "Magnetism: no moments.", "r²SCAN had relaxed the crystal to 17.00 Å³ per atom.", "Band gap (r²SCAN0): 3.36 eV, indirect, from a point near k = (0.31, 0.35, 0.81) to the zone-boundary point k = (0, 0.5, 1). The least direct gap is 3.77 eV, at a point near k = (0.3, 0.35, 1). On this structure r²SCAN's gap is 1.79 eV, and its least direct gap is 2.18 eV. Here k is in the reciprocal axes of the conventional cell. r²SCAN0 is meant for wide gaps. In our tests, those that it put under 5 eV were 0.8 eV too wide on average."]}, "run_times": {"this_calculation": ["r²SCAN single point, 4 runs (7 atoms): from 5 s (49 k-points) to 8 s (432 k-points) on 4 vCPUs (AMD EPYC), summing to 28 s.", "r²SCAN relaxation (7 atoms, 100 k-points, 7 steps): 10 s on 4 vCPUs (AMD EPYC).", "r²SCAN0 relaxation (7 atoms, 49 k-points, 5 steps): 38 s on 16 vCPUs (Intel Xeon).", "r²SCAN single point with band energies, 3 runs (7 atoms, 100 k-points): from 7 s (bands at 57 k-points) to 10 s (bands at 46 k-points) on 4 vCPUs (AMD EPYC), summing to 25 s.", "r²SCAN0 single point with band energies (7 atoms, 100 k-points, bands at 2 k-points): 24 s on 16 vCPUs (Intel Xeon).", "Together these used 21 vCPU-minutes."]}}